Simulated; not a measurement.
{"formula": "BaAg4Al9", "space_group": "I4/mcm", "property": "plasma frequency and Fermi velocity", "method": {"name": "r²SCAN", "program": "The DFT code and BoltzTraP2 26.3.1", "known_error": "In our tests on 28 metals, its plasma frequencies missed the measured ones by 13% in the median and were mostly too high, most of all in the magnets Fe and FeSn, at 1.7 and 2.6 times the measured."}, "notes": ["BoltzTraP2 interpolated the bands from 5566 irreducible k-points. The sums over the Fermi surface are at 300 K, without spin–orbit coupling. The plasma frequency is Drude's, unscreened. All electrons are taken to have one mean free path λ, which isn't calculated. Correlations that make electrons heavier are left out."], "values": {"plasma_frequency_eV": 4.3, "rms_fermi_velocity_1e5_m_per_s": 6.2, "resistivity_times_mean_free_path_1e-16_ohm_m2": 18.1, "lowest_plasma_frequency_eV": 3.86, "highest_plasma_frequency_eV": 5.07, "resistivity_times_mean_free_path_along_best_axis_1e-16_ohm_m2": 14.6, "resistivity_times_mean_free_path_along_worst_axis_1e-16_ohm_m2": 20.6}, "structure": {"cell": {"a": 8.95, "c": 13.128}, "sites": [["Ba", "4a", 0, 0, 0.25], ["Ag", "16l", 0.1739, 0.6739, 0.1238], ["Al", "4d", 0, 0.5, 0], ["Al", "16k", 0.0666, 0.2042, 0], ["Al", "16l", 0.1215, 0.6215, 0.3233]], "relaxed_in": "r²SCAN", "starting_structure": "a calculated one from the Alexandria database"}, "ground_state": {"method": "r²SCAN", "program": "dft", "energy_above_hull_meV_per_atom": 5, "magnetic_order": "none"}, "notes_on_the_results": {"notes": ["The plasma frequency is 3.86 eV in the ab plane and 5.07 along c, with a root mean square of 4.30. On their own k-mesh, these sums have 0.35 states per eV and atom at the Fermi level.", "The resistivity times λ is 20.6 × 10⁻¹⁶ Ω m² in the ab plane and 14.6 along c, with a harmonic mean of 18.1."]}, "run_times": {"this_property": ["r²SCAN single point with band energies, 18 runs (28 atoms, 5×5×5 k-mesh): from 12 s (bands at 22 k-points) to 3.5 min (bands at 996 k-points) on 16 vCPUs, summing to 21 min.", "BoltzTraP2, band interpolation and Boltzmann transport, 6 runs (28 atoms, 8 bands): from 2 s (22 irreducible k-points) to 28 s (1,992 irreducible k-points) on 4 vCPUs (Intel Xeon), summing to 56 s.", "BoltzTraP2, band interpolation and Boltzmann transport (28 atoms, 8 bands, 5,566 irreducible k-points): 3.5 min on 32 vCPUs (AMD EPYC).", "Together these used 7.5 vCPU-hours."]}}